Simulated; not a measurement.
{"formula": "LaMg4Ag", "space_group": "P-62m", "property": "relaxed structure and formation energy", "method": {"name": "r²SCAN", "program": "dft", "known_error": "On alloys and other crystals with few anions or none in our tests, it missed measured formation enthalpies by 0.05 eV per atom and volumes by 1.5% on average. Its competing phases and elements may have used any of our builds. Put on one zero, their energies agreed within 0.13 meV per atom in nine of ten, but about one magnetic run in fifty ended in another state."}, "notes": ["A learned potential took the relaxation's first steps, and DFT finished it. No distortion of lower symmetry was looked for, except any that an order of spins or orbitals brings, so the crystal may be unstable against one.", "The hull is built from a list of measured and predicted phases of these elements, in the same method. Most of those were relaxed by a learned potential and then loosely by DFT, which in a few left the potential's cell as it was.", "In our tests the cohesive energies of 22 transition metals missed by 0.4 eV per atom on average, and a compound carries its elements' errors in proportion.", "The states at the Fermi level are averaged over about 0.1 eV.", "A label such as Mg1 counts that element's sites, in the structure's order.", "The formation energy is relative to double hcp La, hcp Mg and fcc Ag.", "Our list of phases has no other structure of this formula, so none was compared."], "structure": {"cell": {"a": 10.4, "c": 4.693}, "sites": [["La", "3f", 0.4014, 0, 0], ["Mg", "3f", 0.7402, 0, 0], ["Mg", "3g", 0.1669, 0, 0.5], ["Mg", "6k", 0.1792, 0.7009, 0.5], ["Ag", "1a", 0, 0, 0], ["Ag", "2c", "1/3", "2/3", 0]], "relaxed_in": "r²SCAN", "before_relaxation": {"source": "a guess, made by putting other elements into another crystal's structure, and relaxing or resizing it with learned potentials", "space_group": "P-62m", "cell": {"a": 10.522, "c": 4.559}, "sites": [["La", "3f", 0.4024, 0, 0], ["Mg", "3f", 0.741, 0, 0], ["Mg", "3g", 0.1683, 0, 0.5], ["Mg", "6k", 0.1798, 0.7029, 0.5], ["Ag", "1a", 0, 0, 0], ["Ag", "2c", "1/3", "2/3", 0]]}}, "values": {"formation_energy_eV_per_atom": -0.185, "energy_above_hull_meV_per_atom": 0, "cohesive_energy_eV_per_atom": 2.46, "band_gap_eV": 0.0, "states_at_fermi_level_per_eV_per_atom": 0.62, "unenhanced_sommerfeld_coefficient_mJ_per_K2_per_mol_of_atoms": 1.47, "density_g_per_cm3": 3.9, "volume_Å3_per_atom": 24.42, "magnetic_order": "none", "dimensions_of_bonding": 3, "is_polar": false, "nearest_neighbours_Å": {"Mg–Ag": 2.7, "La–Ag": 3.17}, "neighbours": {"La": "2 Ag at 3.17 Å and 13 Mg at 3.38 to 3.67 Å", "Mg1": "1 Ag at 2.70 Å, 8 Mg (4 at 3.15 and 4 at 3.34 Å) and 3 La (1 at 3.52 and 2 at 3.67 Å)", "Mg2": "2 Ag at 2.92 Å, 8 Mg (2 at 3.01, 2 at 3.18 and 4 at 3.34 Å) and 2 La at 3.38 Å [distorted cuboctahedron]", "Mg3": "2 Ag at 2.96 Å, 6 Mg at 3.13 to 3.23 Å and 4 La (2 at 3.59 and 2 at 3.65 Å)", "Ag1": "9 Mg (3 at 2.70 and 6 at 2.92 Å)", "Ag2": "6 Mg at 2.96 Å and 3 La at 3.17 Å"}, "lowest_mixture_of_other_formulas": [{"formula": "LaMg4Ag2", "space_group": "P4_2/mnm", "share_of_atoms": 0.389, "formation_energy_eV_per_atom": -0.213, "structure_is_from": "Alexandria"}, {"formula": "LaMg3", "space_group": "Fm-3m", "share_of_atoms": 0.37, "formation_energy_eV_per_atom": -0.152, "structure_is_from": "the Materials Project"}, {"formula": "LaMg9Ag3", "space_group": "C2/m", "share_of_atoms": 0.241, "formation_energy_eV_per_atom": -0.167, "structure_is_from": "Alexandria"}], "energy_above_that_mixture_meV_per_atom": -6}, "notes_on_the_results": {"notes": ["The relaxed crystal is itself among the listed phases, one built by analogy with a form of LaMg₄Cu.", "No lower state came from starting with parallel or opposed spins."]}, "run_times": {"relaxation_and_ground_state": ["The learned potential PET-MAD, first guess at the structure, which DFT may not use (18 atoms): 16 s on 4 vCPUs (AMD EPYC).", "r²SCAN single point, 2 runs (18 atoms): 17 s (128 k-points, light settings) and 46 s (45 k-points, spin-polarised) on 4 vCPUs (AMD EPYC).", "r²SCAN single point, 9 runs: from 15 s (18 atoms, 275 k-points) to 90 s (36 atoms, 64 k-points, spin-polarised, light settings) on 16 vCPUs (AMD EPYC), summing to 6.2 min.", "r²SCAN relaxation, 2 runs (18 atoms, 5 steps): 18 s (128 k-points) and 26 s (275 k-points) on 16 vCPUs (AMD EPYC).", "r²SCAN single point with band energies (18 atoms, 144 k-points, bands at 84 k-points): 30 s on 16 vCPUs (AMD EPYC).", "Together these used 2.1 vCPU-hours."]}}